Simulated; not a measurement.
{"formula": "Li8Mn2Pa2O11", "space_group": "P1", "property": "relaxed structure and formation energy", "method": {"name": "r²SCAN+U (U = 1.7 eV on Mn)", "program": "dft", "known_error": "On oxides and halides with a U in our tests, it missed measured formation enthalpies by 0.03 eV per atom and volumes by 1% on average."}, "notes": ["The values with spin–orbit coupling rest on a further run, with no atom moved and the spins started along c. All the others leave it out. With Pa to Cm we haven't tested the coupling's effect on the formation energy against measurement, and it can differ much between functionals and between programs.", "The hull is built from a list of measured and predicted phases of these elements, in the same method. Most of those were relaxed by a learned potential and then loosely by DFT, which in a few left the potential's cell as it was.", "The energies of the metals with a U, and of O₂, F₂ and Cl₂, each have a shift that is fitted to measured formation enthalpies.", "A label such as Li1 counts that element's sites, in the structure's order.", "The formation energy is relative to bcc Li, Mn's fitted energy, tetragonal Pa and O₂'s fitted energy.", "Our list of phases has no other structure of this formula, so none was compared.", "Few compounds of Pa have been made, so a missing competing phase is likelier than usual.", "Protactinium has no stable isotope, so this crystal is radioactive.", "In our tests on oxides of divalent Mn or Ni, the gap in r²SCAN with a U was mostly too narrow, by up to 1.8 eV.", "r²SCAN+U can choose the wrong magnetic order, or give one to a crystal that really has none."], "caution": "Some of these results are doubtful; see the notes after them.", "structure": {"cell": {"a": 5.354, "b": 5.674, "c": 8.476, "alpha": 99.08, "beta": 83.05, "gamma": 88.45}, "sites": [["Li", "1a", 0, 0, 0], ["Li", "1a", 0.0863, 0.3329, 0.3273], ["Li", "1a", 0.1807, 0.3487, 0.8629], ["Li", "1a", 0.2281, 0.7713, 0.6971], ["Li", "1a", 0.3012, 0.2569, 0.52], ["Li", "1a", 0.5536, 0.6834, 0.8997], ["Li", "1a", 0.8365, -0.022, 0.3239], ["Li", "1a", 0.9091, 0.5615, 0.1003], ["Mn", "1a", 0.4855, 0.1998, 0.088], ["Mn", "1a", 0.7178, 0.5707, 0.5256], ["Pa", "1a", 0.3469, 0.7506, 0.2655], ["Pa", "1a", 0.683, 0.1222, 0.7121], ["O", "1a", 0.1527, 0.0462, 0.1969], ["O", "1a", -0.0605, 0.2387, 0.5243], ["O", "1a", 0.2843, 0.5311, 0.0456], ["O", "1a", 0.3578, 0.0177, 0.8576], ["O", "1a", 0.4599, 0.4127, 0.3352], ["O", "1a", 0.4408, 0.4424, 0.6964], ["O", "1a", 0.6757, 0.8589, 0.1194], ["O", "1a", 0.4795, -0.072, 0.5067], ["O", "1a", 0.8224, 0.2891, 0.9375], ["O", "1a", 0.9673, 0.6537, 0.3381], ["O", "1a", 0.8657, 0.7917, 0.7251]], "relaxed_in": "r²SCAN+U (U = 1.7 eV on Mn)", "before_relaxation": {"source": "a calculated one from the Open Quantum Materials Database", "space_group": "P1", "cell": {"a": 5.264, "b": 5.505, "c": 9.135, "alpha": 86.67, "beta": 75.63, "gamma": 81.26}, "sites": [["Li", "1a", 0, 0, 0], ["Li", "1a", 0.0096, 0.304, 0.4018], ["Li", "1a", 0.1296, 0.5341, 0.8434], ["Li", "1a", 0.3035, 0.9222, 0.7091], ["Li", "1a", 0.4298, 0.3897, 0.5126], ["Li", "1a", 0.5849, 0.7445, 0.9223], ["Li", "1a", 0.7013, 0.0622, 0.3078], ["Li", "1a", 0.85, 0.5001, 0.1452], ["Mn", "1a", 0.4115, 0.2536, 0.0785], ["Mn", "1a", 0.837, 0.7308, 0.5796], ["Pa", "1a", 0.2646, 0.7559, 0.2509], ["Pa", "1a", 0.7291, 0.2346, 0.7447], ["O", "1a", 0.0561, 0.1199, 0.2132], ["O", "1a", 0.068, 0.3783, 0.6004], ["O", "1a", 0.212, 0.6318, 0.0437], ["O", "1a", 0.3653, 0.1052, 0.8722], ["O", "1a", 0.4558, 0.389, 0.2912], ["O", "1a", 0.4979, 0.5902, 0.6907], ["O", "1a", 0.6194, 0.884, 0.1269], ["O", "1a", 0.6706, 0.0929, 0.5324], ["O", "1a", 0.785, 0.3754, 0.9521], ["O", "1a", 0.8874, 0.6479, 0.3544], ["O", "1a", 0.938, 0.8612, 0.7745]]}}, "values": {"formation_energy_eV_per_atom": -2.641, "energy_above_hull_meV_per_atom": 36, "band_gap_eV": 2.36, "gap_is_direct": false, "least_direct_gap_eV": 2.38, "density_g_per_cm3": 5.29, "volume_Å3_per_atom": 10.96, "magnetic_order": "ferrimagnetic", "kind_of_order_is_decided_in_this_method": true, "net_moment_μB_per_formula_unit": 0.0, "formation_energy_with_spin_orbit_eV_per_atom": -2.651, "band_gap_with_spin_orbit_eV": 2.31, "dimensions_of_bonding": 3, "is_polar": true, "nearest_neighbours_Å": {"Li–O": 1.82, "Mn–O": 2.07, "Pa–O": 2.12}, "neighbours": {"Li1": "5 O (4 at 1.93 to 2.15 and 1 at 2.63 Å) and 1 Li at 2.60 Å [1 more O at 3.13 Å]", "Li2": "4 O at 1.82 to 2.07 Å [LiO₄, with angles of 95 to 145°]", "Li3 and Li5": "4 O at 1.87 to 2.07 Å [LiO₄, with angles of 94 to 150°]", "Li4": "4 O at 1.92 to 2.28 Å [LiO₄, with angles of 86 to 125°]", "Li6": "6 O (5 at 2.08 to 2.26 and 1 at 2.71 Å) and 1 Li at 2.68 Å [LiO₆ octahedron, uneven bonds, angles 80 to 104°]", "Li7": "5 O at 1.97 to 2.36 Å [distorted LiO₅ square pyramid]", "Li8": "4 O at 2.00 to 2.06 Å [LiO₄, with angles of 87 to 143°]", "Mn1 and Mn2": "6 O at 2.07 to 2.40 Å [MnO₆ octahedron, uneven bonds, angles 80 to 110°]", "Pa1 and Pa2": "6 O at 2.12 to 2.33 Å [PaO₆ octahedron, angles 81 to 106°]", "O1": "3 Li (1 at 1.82, 1 at 1.93 and 1 at 1.97 Å), 1 Pa at 2.14 Å and 1 Mn at 2.17 Å", "O2": "3 Li (1 at 1.92, 1 at 1.94 and 1 at 2.20 Å), 1 Pa at 2.17 Å and 1 Mn at 2.20 Å", "O3 and O10": "3 Li at 1.87 to 2.08 Å, 1 Pa at 2.14 to 2.16 Å and 1 Mn at 2.07 to 2.24 Å", "O4 and O7": "4 Li at 1.99 to 2.24 Å, 1 Pa at 2.16 to 2.19 Å and 1 Mn at 2.23 to 2.25 Å", "O5": "2 Li at 2.03 and 2.07 Å, 1 Pa at 2.18 Å and 2 Mn at 2.23 and 2.34 Å", "O6": "4 Li at 1.93 to 2.18 Å, 1 Mn at 2.17 Å and 1 Pa at 2.23 Å", "O8": "3 Li (1 at 2.05, 1 at 2.28 and 1 at 2.36 Å), 2 Pa at 2.31 and 2.33 Å and 1 Mn at 2.40 Å", "O9": "4 Li (3 at 2.00 to 2.05 and 1 at 2.71 Å), 1 Mn at 2.20 Å and 1 Pa at 2.22 Å", "O11": "3 Li (1 at 1.92, 1 at 2.26 and 1 at 2.63 Å), 1 Pa at 2.12 Å and 1 Mn at 2.18 Å"}, "shortest_distances_of_other_pairs_Å": {"Li–Li": 2.2, "Li–Mn": 2.62, "Li–Pa": 2.87, "Mn–Pa": 3.19}, "lowest_mixture_of_other_formulas": [{"formula": "Li3PaO4", "space_group": "I4/mmm", "share_of_atoms": 0.522, "formation_energy_eV_per_atom": -2.972, "structure_is_by_analogy": true}, {"formula": "Li7PaO6", "space_group": "P1", "share_of_atoms": 0.304, "formation_energy_eV_per_atom": -2.575, "structure_is_by_analogy": true}, {"formula": "MnO", "space_group": "Fm-3m", "share_of_atoms": 0.174, "formation_energy_eV_per_atom": -1.97, "structure_is_from": "the Materials Project"}], "energy_above_that_mixture_meV_per_atom": 36}, "notes_on_the_results": {"notes": ["DFT reaches this structure both by itself and after a learned potential has taken the relaxation's first steps. No distortion of lower symmetry was looked for, except any that an order of spins or orbitals brings, so the crystal may be unstable against one.", "The crystal's relaxation moved far from the starting structure.", "Through its 4 to 6 O, each Li shares edges with 1 to 4 Li, 0 to 3 Mn and 1 to 3 Pa, and corners with 3 to 8 Li (Li–O–Li 84 to 174°), 0 to 4 Mn and 0 to 3 Pa. Through its 6 O, Mn1 shares edges with 6 Li and 3 Pa, and corners with 8 Li and 1 Mn (Mn–O–Mn 141°). Through its 6 O, Mn2 shares edges with 5 Li and 3 Pa, and corners with 8 Li, 1 Mn (Mn–O–Mn 141°) and 1 Pa. Through its 6 O, Pa1 shares edges with 5 Li and 3 Mn, and corners with 8 Li, 1 Mn and 1 Pa (Pa–O–Pa 168°). Through its 6 O, Pa2 shares edges with 7 Li and 3 Mn, and corners with 7 Li and 1 Pa (Pa–O–Pa 168°).", "Occupations of the d shells' natural orbitals, out of 1 for each spin, with U = 1.7 eV on Mn: Mn1, majority 0.99 × 5 and minority 0.10, 0.09, 0.04, 0.03 × 2; Mn2, majority 1.00, 0.99 × 3, 0.98 and minority 0.11, 0.08, 0.04, 0.03 × 2.", "The band gap runs from the top of the valence bands at the zone-boundary point k = (0.5, 0, 0) in the spin of the negative moments to the bottom of the conduction bands at the zone-boundary point k = (0.5, −0.5, 0.5) in the other. The least direct gap within one spin lies at the zone-boundary point k = (0.5, 0, 0). Here k is in the reciprocal axes of the conventional cell."]}, "run_times": {"relaxation_and_ground_state": ["The learned potential PET-OMat, first guess at the structure, which DFT may not use (23 atoms): 16 s on 4 vCPUs (AMD EPYC).", "r²SCAN+U single point, 32 runs (spin-polarised): from 12 s (46 atoms, 16 k-points, light settings) to 3.1 min (46 atoms, 96 k-points) on 16 vCPUs, summing to 24 min.", "r²SCAN+U relaxation, 3 runs (23 atoms, spin-polarised): from 43 s (30 k-points, 2 steps) to 6.2 min (30 k-points, 22 steps) on 16 vCPUs, summing to 8.4 min.", "r²SCAN+U single point with band energies, 3 runs (23 atoms, spin-polarised): from 31 s (32 k-points, bands at 18 k-points) to 1.9 min (192 k-points, bands at 53 k-points) on 16 vCPUs, summing to 3.7 min.", "r²SCAN+U+SOC single point with band energies (23 atoms, 32 k-points, bands at 18 k-points): 4.1 min on 16 vCPUs (Intel Xeon).", "Together these used 11 vCPU-hours."]}}